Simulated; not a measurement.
{"formula": "AgVO(AsO4)", "space_group": "P2_1/c", "property": "effective masses", "method": {"name": "r²SCAN+U without spin–orbit coupling or phonons, as the bare bands' conductivity masses, averaged over each edge's carriers at 300 K", "program": "The DFT code and BoltzTraP2 26.3.1"}, "notes": ["A carrier's mass is the harmonic mean over directions.", "The distance to the next band is the least at one k-point, among the states within 0.1 eV of the edge.", "The moments are held in their order, which a real crystal may have lost at 300 K. Another order, even of nearly the same energy, can halve or double a heavy mass.", "Values are capped at 50 mₑ. A heavier mass is only rough, and the interpolation's noise can make it far too light.", "These masses can depend strongly on the U, and with the same U two codes differed by a quarter in one of our tests. Real carriers in such a crystal may hop as small polarons, which are left out.", "Coordinates of k are in the reciprocal axes of the conventional cell.", "The remaining notes are on the crystal's structure and ground state.", "r²SCAN+U can choose the wrong magnetic order, or give one to a crystal that really has none.", "A U can give moments to a compound with one d electron that really has none, as it does the metal SrVO₃, and VO₂, whose ions really pair."], "caution": "Some of these results are doubtful; see the notes after them.", "values": {"electron_mass_mₑ": 3.7, "electron_masses_by_direction_mₑ": {"along c": 1.3, "normal to the bc plane": 30, "along b": "over 50"}, "electron_density_of_states_mass_mₑ": 9.8, "effective_density_of_conduction_states_at_300_K_per_cm3": 7.7e+20, "conduction_bottom_at": "zone-boundary point k = (0.5, 0, 0)", "distance_to_the_next_conduction_band_of_its_spin_eV": 0.0, "hole_mass_mₑ": 6.4, "hole_masses_by_direction_mₑ": {"at 3° from the normal to the bc plane": 3.0, "along b": 11, "at 3° from c": 20}, "hole_density_of_states_mass_mₑ": 6.8, "effective_density_of_valence_states_at_300_K_per_cm3": 4.4e+20, "valence_top_at": "zone-boundary point k = (0.5, 0, 0)", "distance_to_the_next_valence_band_of_its_spin_eV": 0.0}, "structure": {"cell": {"a": 6.728, "b": 8.833, "c": 7.236, "beta": 115.01}, "sites": [["Ag", "4e", 0.2395, 0.0801, 0.2253], ["V", "4e", 0.2565, 0.7383, 0.9736], ["As", "4e", 0.2494, 0.0622, 0.7465], ["O", "4e", 0.0478, 0.1709, 0.5774], ["O", "4e", 0.153, 0.5481, 0.384], ["O", "4e", 0.2495, 0.6887, 0.7507], ["O", "4e", 0.3673, 0.545, 0.1258], ["O", "4e", 0.4336, 0.1865, 0.9051]], "relaxed_in": "r²SCAN+U (U = 1 eV on V)", "starting_structure": "a guess, made by putting other elements into another crystal's structure, and relaxing or resizing it with learned potentials"}, "ground_state": {"method": "r²SCAN+U", "program": "dft", "energy_above_hull_meV_per_atom": 0, "magnetic_order": "antiferromagnetic"}, "notes_on_the_results": {"notes": ["Electrons, whose edge lies at the zone-boundary point k = (0.5, 0, 0): 1.30 mₑ along c, 30.5 normal to the bc plane and 130 along b, with a harmonic mean of 3.71. Their density-of-states mass, with all bands and valleys, is 9.83 mₑ. At the edge's own wavevector, the next band of its spin lies 0.07 eV higher. Among the states within 0.1 eV of the edge, that vertical distance falls to zero.", "The gap of these bands, 1.48 eV, is well under HSE06's, 2.92, but HSE06 can overstate the gaps of such compounds, so either may be the nearer."], "on_the_method": {"known_error": "We have no test on magnets or on bands as narrow as its electrons' and holes', whose masses depend strongly on the functional and the U, and whose real carriers often hop as small polarons."}}, "run_times": {"this_property": ["r²SCAN+U single point with band energies, 6 runs (32 atoms, 120 k-points, spin-polarised): from 75 s (bands at 1 k-point) to 8.3 min (bands at 320 k-points) on 16 vCPUs (Intel Xeon), summing to 29 min.", "BoltzTraP2, band interpolation and Boltzmann transport (32 atoms, 18 bands, 519 irreducible k-points): 11 s on 4 vCPUs (AMD EPYC).", "Together these used 7.7 vCPU-hours."]}}